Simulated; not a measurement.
{"formula": "Co2FeSn", "space_group": "Fm-3m", "property": "relaxed structure and formation energy", "method": {"name": "r²SCAN", "program": "dft", "known_error": "On magnetic metals in our tests, it missed measured formation enthalpies by 0.08 eV per atom and volumes by 2% on average. Its competing phases and elements may have used one too. Put on one zero, their energies agreed within 0.13 meV per atom in nine of ten, but about one magnetic run in fifty ended in another state."}, "notes": ["A learned potential took the relaxation's first steps, and DFT finished it. No distortion of lower symmetry was looked for, except any that an order of spins or orbitals brings, so the crystal may be unstable against one.", "The values with spin–orbit coupling rest on a further run, with no atom moved and the spins started along c. All the others leave it out.", "The hull is built from a list of measured and predicted phases of these elements, in the same method. Most of those were relaxed by a learned potential and then loosely by DFT, which in a few left the potential's cell as it was.", "In our tests the cohesive energies of 22 transition metals missed by 0.4 eV per atom on average, and a compound carries its elements' errors in proportion.", "The states at the Fermi level are averaged over about 0.1 eV.", "Our list of phases has no other structure of this formula, so none was compared.", "r²SCAN puts the magnetic metals Cr, Fe and Co too low in energy beside many of their compounds, so one that has been made can seem unstable, most of all where that element is among its competing phases. In our tests, the formation energies of CoSb, Co₂P, Zr₂Co, HfCo₂, FeGe, FeSi and Cr₃Si lay about 0.1 to 0.2 eV per atom above measured ones, but those of Pt's alloys with Cr or Fe (CrPt₃, FePt, FePt₃ and Fe₃Pt) lay about as far below. r²SCAN puts grey tin, the reference for Sn, about 0.1 eV per atom too far below white tin, the metal (against the real difference in Mehl et al., arXiv:2010.07168). So a metal's formation energy can be about 0.1 eV too high for each Sn atom, as our fit to measured intermetallics also finds, with a wide scatter. That changes its energy above the hull only where elemental Sn is a competing phase.", "r²SCAN can give a metal moments that are too large, or that the real one lacks, and can choose the wrong order."], "structure": {"cell": {"a": 5.961}, "sites": [["Co", "8c", 0.25, 0.25, 0.25], ["Fe", "4a", 0, 0, 0], ["Sn", "4b", 0.5, 0.5, 0.5]], "relaxed_in": "r²SCAN", "before_relaxation": {"source": "a calculated one from the Alexandria database", "space_group": "Fm-3m", "cell": {"a": 5.991}, "sites": [["Co", "8c", 0.25, 0.25, 0.25], ["Fe", "4a", 0, 0, 0], ["Sn", "4b", 0.5, 0.5, 0.5]]}}, "values": {"formation_energy_eV_per_atom": -0.051, "energy_above_hull_meV_per_atom": 59, "cohesive_energy_eV_per_atom": 4.4, "band_gap_eV": 0.0, "states_at_fermi_level_per_eV_per_atom": 0.14, "unenhanced_sommerfeld_coefficient_mJ_per_K2_per_mol_of_atoms": 0.34, "density_g_per_cm3": 9.17, "volume_Å3_per_atom": 13.24, "magnetic_order": "ferromagnetic", "kind_of_order_is_decided_in_this_method": true, "net_moment_μB_per_formula_unit": 6.0, "formation_energy_with_spin_orbit_eV_per_atom": -0.05, "band_gap_with_spin_orbit_eV": 0.0, "states_at_fermi_level_with_spin_orbit_per_eV_per_atom": 0.15, "dimensions_of_bonding": 3, "is_polar": false, "nearest_neighbours_Å": {"Co–Fe": 2.58, "Co–Sn": 2.58}, "neighbours": {"Co": "4 Fe at 2.58 Å, 4 Sn at 2.58 Å and 6 Co at 2.98 Å", "Fe": "8 Co at 2.58 Å and 6 Sn at 2.98 Å", "Sn": "8 Co at 2.58 Å and 6 Fe at 2.98 Å"}, "lowest_mixture_of_other_formulas": [{"formula": "Fe3Co4", "space_group": "I4/mmm", "share_of_atoms": 0.583, "formation_energy_eV_per_atom": -0.189, "structure_is_from": "Alexandria"}, {"formula": "Sn", "share_of_atoms": 0.25}, {"formula": "Co", "share_of_atoms": 0.167}], "energy_above_that_mixture_meV_per_atom": 59}, "measured": ["Measured on Co2FeSn (Fm-3m): saturation moment per atom 1.295 μB (film, 5 K, magnetometry)."], "notes_on_the_results": {"notes": ["The formation energy is relative to ferromagnetic fcc Co (lower in r²SCAN than its usual form), ferromagnetic bcc Fe and grey Sn.", "The relaxed crystal is itself among the listed phases, one built by analogy with a form of Co₂MnSn."]}, "run_times": {"relaxation_and_ground_state": ["The learned potential PET-OMat, first guess at the structure, which DFT may not use (4 atoms): 8 s on 4 vCPUs (Intel Xeon).", "r²SCAN single point, 10 runs: from 3 s (4 atoms, 1,024 k-points, light settings) to 25 s (16 atoms, 420 k-points, spin-polarised) on 4 vCPUs, summing to 2.2 min.", "r²SCAN relaxation, 3 runs (spin-polarised): from 9 s (4 atoms, 9×9×9 k-mesh, 5 steps) to 26 s (8 atoms, 392 k-points, 7 steps) on 4 vCPUs (Intel Xeon), summing to 60 s.", "r²SCAN relaxation, 2 runs (spin-polarised): 7 s (4 atoms, 16×16×16 k-mesh, 4 steps) and 19 s (16 atoms, 200 k-points, 6 steps) on 16 vCPUs.", "r²SCAN single point, 2 runs (4 atoms, 1,024 k-points, spin-polarised, light settings): 66 s to 2.8 min each on 4 vCPUs.", "r²SCAN single point with band energies, 2 runs (4 atoms, 16×16×16 k-mesh, spin-polarised): 15 s (bands at 145 k-points) and 23 s (bands at 5 k-points) on 4 vCPUs (Intel Xeon).", "r²SCAN single point with density of states (4 atoms, 14×14×14 k-mesh, spin-polarised): 19 s on 4 vCPUs (Intel Xeon Platinum 8259CL).", "r²SCAN+SOC single point with density of states (4 atoms, 14×14×14 k-mesh): 2.6 min on 4 vCPUs (AMD EPYC 9R45).", "Together these used 50 vCPU-minutes."]}}